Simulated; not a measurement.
{"material": "P6/mmm LaZn₅(0001) on P-62m Pd₂Si(11-21)", "family": "joints between two conductors", "design": {"substrate": "Pd2Si", "film": "LaZn5", "fit": 1}, "method": "One abrupt interface between two stoichiometric slabs in vacuum, at 0 K, with the film strained to the substrate. Indices are on the axes of each space group's standard setting. Each crystal was relaxed beforehand in r²SCAN+rVV10 in VASP. The learned potential PET-MAD ranked its faces and endings, and with D3 chose the arrangement, and but for magnetic metals and some other magnets set the film's thinning and inner displacements and each slab's far face, which DFT holds as they are. r²SCAN+rVV10 in our DFT code (PAW, 480 eV, dipole correction) relaxed up to 6 Å on each side of the interface, and the same atoms of each slab alone, for up to three pairs of endings. The values are those of the pair with the highest work of separation less the cost of its two cuts, which is the potential's less what the bare slabs gain in DFT.", "check_against_measurements": {"summary": "The works were compared with published values for 30 pairs. The 6 pairs of solid elements, whose values rest on estimated surface energies, were 0.27 J/m² off (root mean square), but the 24 of a metal on a carbide, nitride or boride, mostly measured as liquid drops and then raised by 28% (the median by which the solid metals' calculated surface energies exceed their liquids' measured surface tensions), were 1.3 J/m² too high on average, and their differences hardly beat predicting none (1.15 against 1.26 J/m²). The work functions of 41 faces, nearly all of elements, were 0.31 eV off, and 0.11 eV too low on average. Works between other compounds, and the distance, are unchecked. About a fifth of the library was added after this comparison: most of its magnets, ordered alloys and semimetals, every crystal of over 24 atoms, and those with Pr, Nd or a noble gas.", "properties": {"work of separation": {"bar": "missed, with an error in a change of 1.18 J/m², against a bar of 0.45 and 1.44 for predicting no change", "least_change_taken_as_resolved": "1.45 J/m²"}, "contact potential": {"bar": "missed, with an error in a change of 0.41 eV, against a bar of 0.30 and 0.82 for predicting no change", "least_change_taken_as_resolved": "0.45 eV"}}}, "warnings": ["Nothing tests how far the two crystals would react in time, or whether this interface could be grown. Other faces, endings or oxygen contents can give very different values."], "substrate": {"formula": "Pd2Si", "space_group": "P-62m", "lattice_lengths_A": [6.466, 6.466, 3.492], "face": "(11-21)", "cells_in_the_ending": 1, "outer_planes_before_relaxing": "Pd₂Si₂, Pd₃ at 0.6 Å, PdSi at 1.2 Å, Pd₂Si₂ at 2.5 Å", "on_the_relaxed_bare_face": "each element's outermost atom lies at a depth of 0.0 Å for Pd and 0.0 Å for Si", "bare_work_function_eV": 5.09}, "film": {"formula": "LaZn5", "space_group": "P6/mmm", "lattice_lengths_A": [5.41, 5.41, 4.183], "face": "(0001)", "cells_in_the_ending": 1, "outer_planes_before_relaxing": "Zn₃, LaZn₂ at 2.1 Å", "on_the_relaxed_bare_face": "each element's outermost atom lies at a depth of 0.0 Å for Zn and 1.9 Å for La", "note": "The lattice lengths are the unstrained crystal's, and the bare levels the strained film's.", "bare_work_function_eV": 4.48}, "fit": "4 cells of LaZn₅(0001) on 2 of Pd₂Si(11-21), with [1-100] along [11-2-6], in 106.6 Å² and 162 atoms; the film is strained by +3.5% and +1.6% in the plane and −2.3% along its normal", "values": {"work_of_separation_J_per_m2": 2.87, "shortest_distance_across_A": 2.39, "contact_potential_eV": -0.61}, "standard_errors": {"work_of_separation_J_per_m2": 0.11, "contact_potential_eV": 0.33, "shortest_distance_across_A": 0.01}, "definitions": {"work_of_separation_J_per_m2": "The energy to part the interface into two relaxed slabs, with the film still strained.", "shortest_distance_across_A": "The shortest distance between an atom of the substrate and one of the film.", "contact_potential_eV": "The film's work function less the substrate's, on the bare faces that join.", "standard_errors": "Rough allowances for tied endings, a field in a slab, charge in r²SCAN's bands or a semimetal's gap on the k-mesh. They aren't statistical, and leave out the method's own error."}, "search": ["the learned potential PET-MAD, with D3's dispersion, relaxed 32 placings of 2 pairs of endings, and has a work of separation of 2.95 J/m² for this one", "Pd₂Si ends, before relaxing and in one cell of its face, in Pd₂Si₂, Pd₃ at 0.6 Å, PdSi at 1.2 Å, Pd₂Si₂ at 2.5 Å", "LaZn₅ ends, before relaxing and in one cell of its face, in Zn₃, LaZn₂ at 2.1 Å"], "other_endings": ["in the same DFT with LaZn₅ ending in LaZn₂, Zn₃ at 2.1 Å, which ranks 0.23 J/m² behind: contact potential −1.26 eV and work of separation 2.65 J/m², with a bare work function of 3.82 eV for LaZn₅ and Zn–Si nearest across (its joined cell's furthest atom, of Pd, moved 0.49 Å)", "another pair of endings ties with the first, in this ranking or in the potential's alone, so its values could have come first"], "bonding": "shortest distance across 2.39 Å (Zn–Si, the film's atom first); contacts within 1.17 times their covalent radii and 0.7 Å of both atoms' shortest: Zn–Si 8.4 per nm² at 2.39–2.66 Å, Zn–Pd 25.3 per nm² at 2.49–3.03 Å", "structure": {"cell_A": [[-6.163, 7.252, 0.0], [-8.534, -7.252, 0.0], [0.0, 0.0, 35.84]], "symbols": "Si Pd Pd Pd Pd Pd Pd Si Si Si Pd Pd Pd Pd Pd Pd Si Si Si Pd Pd Pd Pd Pd Pd Si Si Si Pd Pd Pd Pd Pd Pd Si Si Si Pd Pd Pd Pd Pd Pd Si Si Si Pd Pd Pd Pd Pd Pd Si Si Si Pd Pd Pd Pd Pd Pd Si Si Si Pd Pd Pd Pd Pd Pd Si Si Si Pd Pd Pd Pd Pd Pd Si Si Si Pd Pd Pd Pd Pd Pd Si Si La Zn Zn Zn Zn Zn La Zn Zn Zn Zn Zn La Zn Zn Zn Zn Zn La Zn Zn Zn Zn Zn La Zn Zn Zn Zn Zn La Zn Zn Zn Zn Zn La Zn Zn Zn Zn Zn La Zn Zn Zn Zn Zn La Zn Zn Zn Zn Zn La Zn Zn Zn Zn Zn La Zn Zn Zn Zn Zn La Zn Zn Zn Zn Zn", "substrate_atoms": 90, "positions_from_the_learned_potential_A": [[-14.1, -0.7, 6.83], [-12.59, -2.48, 6.81], [-10.81, -4.56, 7.31], [-6.86, 1.67, 7.25], [-9.07, -0.2, 7.25], [-7.85, -2.75, 7.81], [-4.55, 0.05, 7.81], [-10.41, -2.11, 7.75], [-4.75, 2.69, 7.74], [-9.72, -5.84, 9.0], [-14.32, -0.44, 9.23], [-3.99, 4.68, 9.59], [-9.81, -3.45, 9.67], [-3.53, 1.87, 9.67], [-9.7, -0.69, 9.99], [-6.29, 2.21, 9.99], [-12.21, -0.03, 10.29], [-6.53, 4.8, 10.29], [-11.38, -3.9, 11.45], [-1.25, 1.47, 11.48], [-14.16, -0.64, 11.95], [-11.45, -1.53, 12.0], [-5.18, 3.81, 12.0], [-3.94, 1.25, 12.4], [-9.13, -3.17, 12.41], [-6.49, 1.88, 12.56], [-9.35, -0.55, 12.56], [-4.5, 5.29, 13.88], [-11.46, -3.8, 13.87], [-9.67, -5.92, 14.29], [-5.81, 0.44, 14.35], [-8.05, -1.46, 14.36], [-5.6, 3.22, 14.81], [-10.85, -1.2, 14.84], [-9.37, -3.41, 14.98], [-3.65, 1.44, 14.95], [-7.46, 0.1, 16.18], [-4.72, 5.45, 16.44], [-11.32, -3.84, 16.71], [-8.61, -4.83, 16.76], [-2.34, 0.58, 16.77], [-8.84, -1.97, 17.03], [-5.13, 0.99, 16.99], [-11.08, -1.28, 17.44], [-5.35, 3.34, 17.44], [-6.75, -0.7, 6.83], [-5.24, -2.48, 6.81], [-9.63, 2.7, 7.31], [-8.04, -5.58, 7.25], [-1.72, -0.2, 7.25], [-6.66, 4.5, 7.81], [-11.9, 0.05, 7.81], [-3.07, -2.11, 7.75], [-5.94, -4.57, 7.74], [-8.54, 1.41, 9.0], [-6.97, -0.44, 9.23], [-5.17, -2.57, 9.59], [-8.62, 3.8, 9.67], [-10.88, 1.87, 9.67], [-2.35, -0.69, 9.99], [-7.48, -5.04, 9.99], [-4.87, -0.03, 10.29], [-7.72, -2.45, 10.29], [-10.19, 3.35, 11.45], [-8.6, 1.47, 11.48], [-6.81, -0.64, 11.95], [-4.11, -1.53, 12.0], [-6.37, -3.45, 12.0], [-11.29, 1.26, 12.38], [-7.96, 4.08, 12.39], [-7.68, -5.38, 12.54], [-1.98, -0.54, 12.54], [-5.71, -1.93, 13.84], [-10.29, 3.47, 13.89], [-8.49, 1.35, 14.3], [-13.14, 0.41, 14.31], [-6.82, 5.77, 14.31], [-6.85, -4.02, 14.69], [-3.47, -1.11, 14.7], [-8.11, 3.79, 14.9], [-10.99, 1.4, 14.89], [-0.08, 0.07, 16.19], [-5.94, -1.75, 16.38], [-10.09, 3.47, 16.72], [-7.46, 2.42, 16.84], [-9.73, 0.62, 16.79], [-7.58, 5.22, 16.88], [-12.49, 0.87, 16.91], [-3.74, -1.4, 17.14], [-6.31, -3.96, 17.1], [-9.11, -6.57, 28.94], [-11.17, -4.13, 29.03], [-3.72, 0.07, 29.03], [-9.58, -3.85, 26.98], [-3.66, 4.31, 26.97], [-3.18, 1.59, 26.98], [-9.11, -6.57, 24.93], [-11.17, -4.14, 24.95], [-3.73, 0.07, 24.95], [-9.6, -3.8, 22.92], [-12.15, -2.93, 22.95], [-3.21, 1.62, 22.95], [-9.09, -6.55, 21.03], [-2.67, 3.1, 20.92], [-3.7, 0.18, 20.95], [-9.66, -3.82, 18.84], [-12.23, -2.89, 19.01], [-3.28, 1.71, 18.82], [-4.84, -2.94, 28.94], [-6.91, -0.51, 29.03], [-7.98, -3.56, 29.03], [-5.31, -0.22, 26.98], [-7.93, 0.68, 26.97], [-7.45, -2.03, 26.98], [-4.84, -2.94, 24.93], [-6.9, -0.52, 24.95], [-7.99, -3.56, 24.95], [-5.35, -0.19, 22.89], [-7.92, 0.69, 22.86], [-7.47, -2.01, 22.91], [-4.81, -2.92, 20.98], [-6.94, -0.58, 20.82], [-8.04, -3.53, 20.93], [-5.21, -0.5, 18.99], [-7.9, 0.59, 18.72], [-7.16, -2.26, 18.87], [-5.79, 2.5, 28.94], [-7.85, 4.93, 29.03], [-8.93, 1.88, 29.03], [-6.26, 5.21, 26.98], [-2.71, -1.13, 26.97], [-8.4, 3.41, 26.98], [-5.79, 2.5, 24.93], [-7.85, 4.92, 24.95], [-8.94, 1.88, 24.95], [-6.28, 5.17, 22.95], [-2.72, -1.13, 22.93], [-8.38, 3.35, 22.9], [-5.87, 2.42, 20.66], [-7.83, 4.88, 20.95], [-8.99, 1.86, 20.75], [-6.2, 5.29, 18.99], [-2.43, -0.86, 19.09], [-8.56, 3.58, 18.83], [-10.05, -1.13, 28.94], [-12.12, 1.31, 29.03], [-13.2, -1.74, 29.03], [-10.53, 1.59, 26.98], [-6.98, -4.76, 26.97], [-12.66, -0.22, 26.98], [-10.06, -1.13, 24.93], [-12.12, 1.3, 24.95], [-13.21, -1.74, 24.95], [-10.48, 1.57, 22.92], [-6.96, -4.73, 22.93], [-12.61, -0.22, 22.92], [-10.03, -1.13, 20.67], [-12.03, 1.34, 20.95], [-4.72, 5.44, 21.03], [-10.71, 1.9, 18.77], [-7.26, -5.0, 19.07], [-12.78, -0.27, 19.13]], "relaxed_positions_A": [[-14.1, -0.7, 6.83], [-12.59, -2.48, 6.81], [-10.81, -4.56, 7.31], [-6.86, 1.67, 7.25], [-9.07, -0.2, 7.25], [-7.85, -2.75, 7.81], [-4.55, 0.05, 7.81], [-10.41, -2.11, 7.75], [-4.75, 2.69, 7.74], [-9.72, -5.84, 9.0], [-14.32, -0.44, 9.23], [-3.99, 4.68, 9.59], [-9.81, -3.45, 9.67], [-3.53, 1.87, 9.67], [-9.7, -0.69, 9.99], [-6.29, 2.21, 9.99], [-12.21, -0.03, 10.29], [-6.53, 4.8, 10.29], [-11.38, -3.9, 11.45], [-1.25, 1.47, 11.48], [-14.16, -0.64, 11.95], [-11.45, -1.53, 12.0], [-5.18, 3.81, 12.0], [-3.94, 1.26, 12.41], [-9.14, -3.16, 12.41], [-6.49, 1.88, 12.55], [-9.35, -0.54, 12.55], [-4.51, 5.31, 13.86], [-11.47, -3.79, 13.89], [-9.67, -5.91, 14.3], [-5.81, 0.46, 14.35], [-8.06, -1.44, 14.36], [-5.61, 3.25, 14.81], [-10.85, -1.16, 14.82], [-9.36, -3.41, 14.97], [-3.66, 1.46, 14.96], [-7.46, 0.11, 16.18], [-4.71, 5.48, 16.4], [-11.32, -3.83, 16.74], [-8.62, -4.82, 16.77], [-2.36, 0.58, 16.78], [-8.82, -1.98, 17.01], [-5.14, 1.01, 17.0], [-11.07, -1.32, 17.41], [-5.31, 3.36, 17.39], [-6.75, -0.7, 6.83], [-5.24, -2.48, 6.81], [-9.63, 2.7, 7.31], [-8.04, -5.58, 7.25], [-1.72, -0.2, 7.25], [-6.66, 4.5, 7.81], [-11.9, 0.05, 7.81], [-3.07, -2.11, 7.75], [-5.94, -4.57, 7.74], [-8.54, 1.41, 9.0], [-6.97, -0.44, 9.23], [-5.17, -2.57, 9.59], [-8.62, 3.8, 9.67], [-10.88, 1.87, 9.67], [-2.35, -0.69, 9.99], [-7.48, -5.04, 9.99], [-4.87, -0.03, 10.29], [-7.72, -2.45, 10.29], [-10.19, 3.35, 11.45], [-8.6, 1.47, 11.48], [-6.81, -0.64, 11.95], [-4.11, -1.53, 12.0], [-6.37, -3.45, 12.0], [-11.28, 1.27, 12.39], [-7.96, 4.09, 12.39], [-7.69, -5.37, 12.54], [-1.99, -0.54, 12.54], [-5.72, -1.92, 13.82], [-10.29, 3.48, 13.9], [-8.5, 1.37, 14.32], [-13.15, 0.44, 14.31], [-6.84, 5.79, 14.31], [-6.85, -3.99, 14.7], [-3.49, -1.09, 14.71], [-8.12, 3.8, 14.91], [-10.99, 1.41, 14.9], [-0.09, 0.09, 16.18], [-5.92, -1.74, 16.34], [-10.09, 3.42, 16.73], [-7.45, 2.44, 16.85], [-9.73, 0.59, 16.82], [-7.56, 5.25, 16.88], [-12.5, 0.92, 16.91], [-3.74, -1.45, 17.17], [-6.3, -3.92, 17.14], [-9.12, -6.56, 29.08], [-11.19, -4.13, 29.17], [-3.73, 0.07, 29.18], [-9.59, -3.85, 27.13], [-3.67, 4.31, 27.12], [-3.2, 1.6, 27.13], [-9.12, -6.56, 25.08], [-11.18, -4.14, 25.1], [-3.74, 0.07, 25.09], [-9.61, -3.81, 23.02], [-12.19, -2.94, 23.04], [-3.22, 1.62, 23.04], [-9.13, -6.53, 21.04], [-2.69, 3.14, 20.99], [-3.7, 0.14, 21.01], [-9.66, -3.84, 18.86], [-12.24, -2.87, 19.02], [-3.24, 1.7, 18.86], [-4.85, -2.94, 29.08], [-6.92, -0.5, 29.17], [-8.0, -3.55, 29.18], [-5.32, -0.22, 27.13], [-7.94, 0.68, 27.12], [-7.46, -2.03, 27.13], [-4.85, -2.94, 25.08], [-6.91, -0.51, 25.1], [-8.01, -3.55, 25.09], [-5.35, -0.2, 22.99], [-7.93, 0.68, 22.95], [-7.48, -2.02, 23.0], [-4.81, -2.94, 21.0], [-6.92, -0.57, 20.89], [-8.03, -3.55, 20.99], [-5.2, -0.48, 19.0], [-7.87, 0.58, 18.72], [-7.2, -2.24, 18.91], [-5.8, 2.5, 29.08], [-7.87, 4.94, 29.17], [-8.94, 1.89, 29.18], [-6.27, 5.22, 27.13], [-2.72, -1.13, 27.12], [-8.41, 3.41, 27.13], [-5.8, 2.5, 25.08], [-7.86, 4.93, 25.1], [-8.96, 1.89, 25.09], [-6.29, 5.2, 23.04], [-2.72, -1.12, 23.03], [-8.39, 3.36, 23.0], [-5.88, 2.41, 20.73], [-7.84, 4.9, 21.02], [-8.99, 1.89, 20.84], [-6.21, 5.26, 19.02], [-2.46, -0.89, 19.1], [-8.57, 3.57, 18.85], [-10.07, -1.12, 29.08], [-12.13, 1.31, 29.17], [-13.21, -1.74, 29.18], [-10.54, 1.59, 27.13], [-6.99, -4.75, 27.12], [-12.68, -0.22, 27.13], [-10.07, -1.12, 25.08], [-12.13, 1.3, 25.1], [-13.22, -1.74, 25.09], [-10.5, 1.56, 23.01], [-6.99, -4.75, 23.03], [-12.65, -0.21, 23.02], [-10.02, -1.1, 20.73], [-12.08, 1.33, 21.01], [-4.7, 5.45, 21.08], [-10.69, 1.87, 18.81], [-7.24, -4.97, 19.09], [-12.78, -0.27, 19.11]], "largest_force_eV_per_A": 0.025}, "run_times": ["structure search with the learned potential PET-MAD and D3 (162 atoms): 327 s on 16 vCPUs (AMD EPYC).", "r²SCAN+rVV10 relaxation of a slab in our DFT code, 5 runs (72 to 162 atoms): 66 to 494 s each on 16 vCPUs (AMD EPYC, Intel Xeon).", "r²SCAN+rVV10 single point of a slab in our DFT code, 2 runs (162 atoms): 242 to 267 s each on 60 vCPUs (AMD EPYC).", "r²SCAN+rVV10 single point of a slab in our DFT code, 3 runs (72 to 90 atoms): 63 to 159 s each on 16 vCPUs (Intel Xeon)."]}